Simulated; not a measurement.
{"formula": "RbY(TeO3)2", "space_group": "Pnma", "property": "relaxed structure and ground state", "method": {"name": "HSEsol", "program": "dft", "in_general": "The crystal is relaxed with density functional theory in a plane-wave PAW code, using HSEsol, a hybrid of PBEsol with a quarter of exact exchange at short range, with spin. DFT starts from a learned potential's guess (PET-MAD or PET-OMat) where that lies near the starting structure, and from the starting structure too where the guess goes far. A few collinear magnetic orders are tried wherever a moment survives, and the relaxation keeps the starting symmetry unless such an order lowers it. All this is at 0 K, for perfectly ordered crystals, without zero-point energy, spin–orbit coupling, a Hubbard U or long-range dispersion forces. Here r²SCAN relaxes each crystal first and searches its magnetic orders. HSEsol then relaxes it again on a coarser k-mesh, and its energy is corrected to the usual mesh by the change that r²SCAN shows between the two. In HSE06, where we tested it, that leaves an error of about 2 meV per atom in an insulator, and up to 20 in a metal. Where both functionals give a crystal no moments and a gap of over 0.15 eV, and r²SCAN shows that the coarser mesh displaces its structure, that is corrected in the same way.", "caveats": ["HSEsol keeps HSE06's screening length, which HSE06's authors chose partly by its agreement with 13 solids' measured band gaps, and this crystal may have been among them."]}, "values": {"volume_Å3_per_atom": 17.63, "density_g_per_cm3": 4.95, "formation_energy_eV_per_atom": -1.956, "band_gap_eV": 4.2, "least_direct_gap_eV": 4.2, "magnetic_order": "none"}, "structure": {"cell": {"a": 13.62, "b": 6.009, "c": 8.618}, "sites": [["Rb", "4c", 0.1331, 0.25, 0.0044], ["Y", "4c", 0.4077, 0.25, 0.7882], ["Te", "4c", 0.1942, 0.25, 0.5081], ["Te", "4c", 0.4228, 0.25, 0.2153], ["O", "4c", 0.327, 0.25, 0.5588], ["O", "4c", 0.4796, 0.25, 0.0208], ["O", "8d", 0.0089, 0.5143, 0.8], ["O", "8d", 0.1976, 0.0129, 0.3719]], "relaxed_in": "HSEsol", "starting_structure": "a measured one from the Crystallography Open Database", "before_relaxation": {"space_group": "Pnma", "cell": {"a": 13.728, "b": 6.041, "c": 8.632}, "sites": [["Rb", "4c", 0.1349, 0.25, 0.0065], ["Y", "4c", 0.4079, 0.25, 0.7876], ["Te", "4c", 0.1952, 0.25, 0.5048], ["Te", "4c", 0.4224, 0.25, 0.2177], ["O", "4c", 0.3275, 0.25, 0.5574], ["O", "4c", 0.4779, 0.25, 0.0215], ["O", "8d", 0.0092, 0.5141, 0.8013], ["O", "8d", 0.1981, 0.0138, 0.3682]]}}, "measured": ["Measured at 298 K: a = 13.728 Å, b = 6.041 Å and c = 8.632 Å (Kim et al., Inorganic Chemistry, 2014; COD 4341955). The relaxed volume is 1.5% smaller. In the measured cell, the relaxed fractional coordinates put every atom within 0.04 Å of its measured place."], "notes_on_the_results": {"notes": ["Relaxed RbY(TeO₃)₂: space group Pnma, 40 atoms in the primitive cell, 17.63 Å³ per atom, 4.95 g/cm³", "Neighbours: Rb has 10 O (8 at 2.91 to 3.09 and 2 at 3.58 Å) [1 more O at 4.20 Å]. Y has 6 O at 2.23 to 2.26 Å [YO₆ octahedron]. Te1 and Te2 have 3 O at 1.85 to 1.86 Å [TeO₃ trigonal pyramid]. O1 and O3 have 1 Te at 1.85 to 1.86 Å, 1 Y at 2.24 to 2.26 Å and 2 Rb at 2.91 to 3.09 Å. O2 has 1 Te at 1.85 Å and 1 Y at 2.23 Å. O4 has 1 Te at 1.85 Å, 1 Y at 2.25 Å and 2 Rb at 3.02 and 3.58 Å. The shortest Rb–Te distance is 3.75 Å and Rb–Y 3.91 Å.", "Formation energy: −1.956 eV per atom, from bcc Rb (space group Im-3m), hcp Y (space group P6_3/mmc, ferromagnetic in the lowest state that our search found in HSEsol, unlike the real metal), trigonal Te (space group P3_121) and O₂ molecules.", "Magnetism: no moments.", "r²SCAN had relaxed the crystal to 18.18 Å³ per atom.", "Band gap (HSEsol): 4.20 eV, direct, at Γ. On this structure r²SCAN's gap is 3.48 eV, and direct."]}, "run_times": {"this_calculation": ["The learned potential PET-MAD, first guess at the structure, which DFT may not use (40 atoms): 11 s on 4 vCPUs (Intel Xeon).", "r²SCAN single point, 3 runs (40 atoms): from 13 s to 17 s (both of those: 60 k-points) on 16 vCPUs, summing to 46 s.", "r²SCAN single point (40 atoms, 6 k-points): 25 s on 4 vCPUs (Intel Xeon).", "r²SCAN relaxation (40 atoms, 12 k-points, 6 steps): 13 s on 16 vCPUs (AMD EPYC).", "HSEsol relaxation (40 atoms, 6 k-points, 7 steps): 12 min on 16 vCPUs (AMD EPYC).", "r²SCAN single point with band energies, 2 runs (40 atoms, 18 k-points): 9 s (bands at 7 k-points) and 36 s (bands at 80 k-points) on 16 vCPUs (AMD EPYC).", "HSEsol single point (40 atoms, 8 k-points): 2.6 min on 16 vCPUs (AMD EPYC).", "Together these used 4.5 vCPU-hours."]}}